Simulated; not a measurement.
{"formula": "HfGeTe", "space_group": "P4/nmm", "property": "pair of antisites", "of": {"defect": "Ge and Te on each other's sites", "charge": 0}, "method": {"name": "r²SCAN supercell, relaxed in a fixed cell", "program": "dft", "known_error": "It wasn't checked against measurement; in our tests larger cells changed it by up to 0.52 eV, and may change it by more where the two atoms aren't neighbours or leave their sites."}, "notes": ["Two nearby atoms of unlike elements, from among Ge, Hf and Te, were exchanged in a supercell of 48 atoms that repeats every 10.6 Å, and all atoms were relaxed in the fixed cell.", "The values leave out spin–orbit coupling."], "caution": "The crystal's structure or ground state is in some doubt; see the notes after the results.", "values": {"energy_to_exchange_two_nearby_atoms_eV": 2.84}, "structure": {"origin_choice": 2, "cell": {"a": 3.731, "c": 10.238}, "sites": [["Hf", "2c", 0.25, 0.25, 0.2075], ["Ge", "2a", 0.75, 0.25, 0], ["Te", "2c", 0.25, 0.25, 0.6617]], "relaxed_in": "r²SCAN", "starting_structure": "a measured one from the Crystallography Open Database"}, "ground_state": {"method": "r²SCAN", "program": "dft", "energy_above_hull_meV_per_atom": 0, "magnetic_order": "none"}, "notes_on_the_results": {"notes": ["The cheapest pair that stays exchanged is Ge–Te (3.93 Å), whose exchange takes 2.84 eV.", "The mean distance to the atoms that were nearest to each site goes from 2.73 to 2.83 Å with Te on Ge's site (4 Hf and 4 Ge) and from 2.96 to 2.72 Å with Ge on Te's site (4 Hf). The distances that shorten by 0.4 Å or more, to under 3.6 Å, are 1 Ge–Te from 3.93 to 3.46 Å and 3 Ge–Ge from 3.93 to 3.50 Å.", "A learned potential (PET-OMat) gave DFT its first guesses, and found no other low minimum by pushing the atoms around this pair, leaving aside any in which it goes back. Also relaxed: Ge–Hf (2.83 Å), 0.62 eV higher; Hf–Te (4.65 Å) from a pushed guess, 5.90 eV higher; Hf–Te (4.65 Å) from its first guess, 6.29 eV higher. Part of that comparison is only on the relaxation's coarser k-points. Hf–Te (2.96 Å) doesn't count, since on relaxing one of the two atoms goes back to its own site.", "The remaining notes are on the crystal's structure and ground state.", "The crystal's relaxation moved far from the starting structure.", "Its volume ends 12% larger and its cell's c ends 20% longer than in the measured structure from which it began, which is beyond the usual error."]}, "run_times": {"this_property": ["The learned potential PET-OMat, relaxations of a supercell with an antisite pair, 2 runs (48 atoms): 33 s (1 defect position) and 36 s (3 defect positions) on 16 vCPUs (AMD EPYC).", "r²SCAN relaxation in a fixed cell, 7 runs (48 atoms, 16 k-points): from 42 s (4 steps) to 2.9 min (15 steps) on 16 vCPUs (AMD EPYC), summing to 8.0 min.", "r²SCAN single point, 2 runs (6 atoms): 10 s (128 k-points) and 29 s (1,176 k-points) on 4 vCPUs (AMD EPYC).", "r²SCAN single point, 2 runs (48 atoms, 147 k-points): 2.9 to 3.0 min each on 16 vCPUs (AMD EPYC).", "Together these used 4.0 vCPU-hours.", "Its runs, timed or not, include those on the perfect crystal."]}}